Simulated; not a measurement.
{"property": "core-level binding energies and their shifts (XPS)", "surface": "bare β-Ga₂O₃(010)", "species": "GeH4 (germane), after a reaction on the surface. It is split into GeH3 (bonded to the surface's O) and H (bonded to the surface's Ga). Within the adsorbate 1 Ge–H bond opened.", "structure_from": "r²SCAN+rVV10 in our DFT code relaxed it, after a search with a learned potential. That search was for the whole adsorbate and met this product on the way, so other products may lie lower, and the barrier to it wasn't calculated. In that functional it lies at -1.77 eV from the clean slab and the free adsorbate.", "series": ["Core levels of the products of the adsorption of the hydrides of Ge, As, Se and Br on bare β-Ga₂O₃(010), changing the element", "Core levels of the products of the adsorption of the compounds MH4 on bare β-Ga₂O₃(010), changing the central atom M", "Core levels of the products of the adsorption of GeH4 on bare oxides, changing the oxide", "Core levels of the products of the adsorption of GeH4 on β-Ga₂O₃(010), changing how the surface is ended"], "slab": "The slab was cut from the bulk crystal, with 6 planes, of which the lowest 2 are held. Its back is bare and relaxed. Here its cell has 48 Ga, 72 O, Ge and 4 H in all, on 1.37 nm², which makes 0.73 of the added species per nm². The clean face is metastable, as a rearranged form of a slab of 120 atoms lies about 1.2 eV lower in r²SCAN+rVV10.", "definition": "A binding energy is the energy that takes one electron out of that atom's core shell, with the other electrons relaxed and the nuclei held, as in the main line of an X-ray photoelectron spectrum (XPS). It counts from the clean face's vacuum level, with the substrate's own lines held where they are on the clean face, as spectra are aligned in practice. A measured spectrum counts from the sample's Fermi level, and so lies several eV lower, so it's the distances between the lines here, the substrate's included, that compare with one. A shift is this line less the other, so that a positive one is a higher binding energy. Its initial-state part is the change in the depth of the shell's Kohn–Sham level without a hole, and its final-state part is the rest, which is negative where the hole is better screened. Satellites, multiplets and vibrations are left out.", "method": "Plane-wave PAW DFT in VASP 6.6.1, in r²SCAN, HSE06 and PBEsol, all on that one structure, with a cutoff of 450 eV, real-space projectors, Gaussian smearing of 0.05 eV, the Γ point, and the Coulomb kernel cut off across the vacuum. The PAW files are Ga_d, O, Ge_d and H. Each energy is the difference of two self-consistent total energies, with and without the hole (ΔSCF). The hole is spherical and has no spin, and the rest of the core is frozen. The runs have no spin. The electron leaves the slab. Our own classical correction turns the thin slab, with a hole in every cell, into a thick solid with one hole. It treats the hole as a charge in a layered dielectric (after Komsa and Pasquarello, Phys. Rev. Lett. 110, 095505, 2013), whose permittivity is the slab's own answer to a field in r²SCAN. With a hole the bands' fillings are held, with few or no empty bands, so VASP's warnings of too few bands and of their order are expected. The energy is minimised until a step gains under 3 meV, or for at most 16 steps (twice, if those still gain over 30), in PBEsol from the ground state's orbitals, and then in each other functional from the last one's. That aims at the state which grows out of the ground state, though where the hole pulls an empty level down, electrons can drift into it. Ge's 3d shell is in the valence, so a hole in its 3p shell stands in for one in 3d. Charges are Bader's, from critic2, and count the hole's own. They're only a rough guide to a shift, since a hole makes its atom's basin swell, and the border between two atoms of one element moves easily. So a species' gain of Bader electrons overstates what the hole draws from the slab, most of all where its atom is bonded to the surface. A bond here is a distance within about 0.4 Å of the sum of two covalent radii.", "scale": "The calculation gives only differences, so each functional is made to match one measured line of each element, which no shift depends on: Ge 3d5/2 at 36.85 eV in GeH4 gas (our estimate from the unresolved doublet's 36.9 eV in Perry and Jolly, 1973, on a later calibration); O 1s at 539.9 eV in H2O gas (as given by Ozaki et al., 2016); Ga 2p3/2 at 1116.4 eV from the Fermi level in gallium (as given by the X-Ray Data Booklet), with HSE06 made to match r²SCAN on GaMe3 gas instead. ", "known_errors": "Our lab check was on OH, water and small molecules on oxides, half of them on TiO₂. r²SCAN missed 14 measured shifts between two lines of one element in one sample by 0.30 eV on average, or 11% of their mean size (HSE06 by 0.31 eV and PBEsol by 0.29 eV), and by 1.1 at most, and had the right sign in 14 of the 14 of 0.2 eV or more. It missed 4 distances between lines of unlike elements by 0.34 eV on average, or 0.16% (HSE06 by 0.26 eV and PBEsol by 0.53 eV), and by 0.5 at most. That met our own marks. It had no case like this one, with such a species on this sort of substrate, so these values' errors may be larger. The scale of Ga is set in a metallic crystal, and carries over to other materials less well. On such scales r²SCAN's binding energies of gases were off from measurements by -0.1 to +0.1 eV for Sn, -1.2 to -0.3 eV for Ti, -1.1 to -0.3 eV for Cr, +0.3 to +0.4 eV for Fe and +0.2 to +0.9 eV for Co (at most 0.3%), and no other element was tested. A distance between such a line and another element's has that error too, and shifts between like compounds should be surer. On the molecules by which we chose the PAW files, r²SCAN's shifts differed on average from those of all-electron PySCF, whose whole core relaxes, by 0.04 eV for Ge (1%; 5 molecules; 0.10 eV in the final-state part alone), 0.03 eV for O (2%; 8 molecules; 0.05 eV in the final-state part alone) and 0.04 eV for Ga (2%; 4 molecules; 0.29 eV in the final-state part alone). In tests on a few insulators and semiconductors, a line moved by 0.03 eV on average and 0.16 at most with the holes twice as far apart, at the same coverage (21 holes, in PBEsol); by 0.03 eV on average and 0.10 at most with a thicker slab (9 holes, in PBEsol); by 0.01 eV on average and 0.08 at most with a finer k-mesh (15 holes, in PBEsol); by 0.03 eV on average and 0.13 at most with a cutoff of 600 eV and exact projectors (9 holes, in r²SCAN). Between our thin slabs of one compound, the distance of the substrate's own lines from each other varies by up to about 0.4 eV (0.7 in SrTiO₃). No shift of a surface species from a free molecule was checked against measurements, and such a one also has the error of the face's vacuum level. The lines are for this coverage, and include the field of the species in the other cells. In three PBEsol tests outside metals, a quarter of the coverage moved a line by 0.14 to 0.37 eV, or 14 to 27% of the species' change to the vacuum level. A line also depends on its structure: bonds 0.02 Å shorter moved one molecule's Hf 4f by 0.22 eV.", "substrate": {"about": "Its own lines are of a hole on one atom near the clean slab's middle, which is only 4 Å under its outermost atoms, moved by their initial-state shifts to the mean of that element's atoms there.", "binding_energy_eV": {"Ga 2p3/2": {"r²SCAN": 1123.11, "HSE06": 1123.21, "PBEsol": 1122.89}, "O 1s": {"r²SCAN": 536.34, "HSE06": 536.29, "PBEsol": 536.42}}, "standard_deviation_of_those_atoms'_levels_in_r²SCAN_eV": {"Ga": 0.11, "O": 0.21}, "electronic_permittivity_in_the_slab's_middle_in_r²SCAN": 3.9, "change_of_the_vacuum_level_from_the_clean_face's_in_r²SCAN_eV": -0.36}, "lines": [{"line": "Ge 3d5/2", "atom": "Ge1", "which_is": "Ge in GeH3, bonded to 3 H, and to O of the surface", "atoms_like_it_with_itself": 1, "bond_lengths_ang": {"H": [1.52, 1.53, 1.53], "surface O": [1.82]}, "height_over_the_clean_face's_outermost_heavy_atom_ang": 1.6, "binding_energy_eV": {"r²SCAN": 36.99, "HSE06": 37.05, "PBEsol": 36.88}, "shifts": [{"from": "free GeH4's Ge bonded to 4 H", "eV": {"r²SCAN": 0.14, "HSE06": 0.2, "PBEsol": 0.03}, "initial-state_part_in_r²SCAN_eV": 1.6, "final-state_part_in_r²SCAN_eV": -1.46}], "in_r²SCAN": {"bader_charge_without_and_with_the_hole_e": [1.58, 1.67], "species'_gain_of_bader_electrons_with_the_hole": 0.3, "correction_for_the_hole's_images_already_included_eV": 2.4}}, {"line": "O 1s", "atom": "O2", "which_is": "surface O bonded to 2 Ga, and to Ge of the species", "atoms_like_it_with_itself": 1, "bond_lengths_ang": {"Ga": [1.93, 1.96], "species Ge": [1.82]}, "height_over_the_clean_face's_outermost_heavy_atom_ang": 0.0, "binding_energy_eV": {"r²SCAN": 537.07, "HSE06": 537.02, "PBEsol": 537.13}, "shifts": [{"from": "the substrate's own line", "eV": {"r²SCAN": 0.73, "HSE06": 0.73, "PBEsol": 0.71}, "initial-state_part_in_r²SCAN_eV": 0.6, "final-state_part_in_r²SCAN_eV": 0.13}], "in_r²SCAN": {"bader_charge_without_and_with_the_hole_e": [-1.29, -0.79], "correction_for_the_hole's_images_already_included_eV": 2.25}}, {"line": "Ga 2p3/2", "atom": "Ga3", "which_is": "surface Ga bonded to H and 3 O", "atoms_like_it_with_itself": 1, "bond_lengths_ang": {"H": [1.53], "O": [1.86, 1.86, 1.93]}, "height_over_the_clean_face's_outermost_heavy_atom_ang": 0.1, "binding_energy_eV": {"r²SCAN": 1123.06, "HSE06": 1123.09, "PBEsol": 1122.89}, "shifts": [{"from": "the substrate's own line", "eV": {"r²SCAN": -0.05, "HSE06": -0.13, "PBEsol": 0.0}, "initial-state_part_in_r²SCAN_eV": 0.03, "final-state_part_in_r²SCAN_eV": -0.08}], "in_r²SCAN": {"bader_charge_without_and_with_the_hole_e": [1.63, 2.02], "correction_for_the_hole's_images_already_included_eV": 2.21}}], "agreement_of_the_functionals": {"shifts_whose_sign_they_agree_on": 1, "shifts_whose_sign_they_disagree_on": 0, "other_shifts_within_0.1_eV_of_zero_in_one_or_more": 2, "their_mean_span": "0.11 eV, or 35% of the shifts' mean size"}, "clean_face's_top_atoms'_binding_energies_in_r²SCAN_eV": ["O bonded to 2 Ga, 0.0 Å deep: 535.48", "Ga bonded to 3 O, 0.4 Å deep: 1123.61", "O bonded to 3 Ga, 0.0 Å deep: 536.66", "Ga bonded to 4 O, 0.4 Å deep: 1123.31", "Ga bonded to 6 O, 1.5 Å deep: 1123.10", "O bonded to 4 Ga, 1.7 Å deep: 536.50", "Ga bonded to 4 O, 1.5 Å deep: 1122.93", "O bonded to 3 Ga, 1.7 Å deep: 536.18"], "structure": {"about": "In Å, with z along the outward normal. The atoms with lines are numbered, and the rest of the species and the slab's nearest atoms follow.", "cell_ang": [[11.595, 0.0, 0.0], [-2.913, 11.854, 0.0], [0.0, 0.0, 21.0]], "atoms": ["Ge1 0.00 0.00 0.00", "O2 -0.42 -0.77 -1.59", "Ga3 -2.09 -1.72 -1.52", "H 0.74 1.31 -0.27", "H -1.37 0.31 0.60", "H 0.79 -0.99 0.84", "H -2.25 -2.52 -0.21", "O -1.98 -2.66 -3.12", "O -3.41 -0.42 -1.75", "Ga 0.83 -0.82 -3.10", "Ga 2.43 1.45 -2.00", "O -0.45 3.30 -1.60", "O 2.32 -0.42 -1.63", "O 2.41 3.18 -1.60", "O 1.01 1.16 -3.23", "O 1.06 -2.76 -3.13", "O -0.32 -0.83 -4.63", "O -1.99 1.29 -3.37", "Ga -1.96 -1.67 -4.69", "Ga -0.48 2.30 -3.10", "O -4.69 -2.77 -3.14", "Ga -1.79 -4.58 -3.07", "Ga -4.90 -0.81 -3.03", "O -0.65 -4.71 -1.60", "Ga -3.30 1.39 -2.03", "O -3.30 -5.01 -1.60"]}, "run_times": ["the ground state of a slab in VASP, in PBEsol and then r²SCAN and then HSE06, with its answer to a field (125 atoms): 2,067 s on 16 vCPUs (AMD EPYC).", "a core hole of a slab in VASP, in PBEsol and then r²SCAN and then HSE06, 3 runs (125 atoms): 2,028 to 2,538 s each on 16 vCPUs (AMD EPYC, Intel Xeon)."]}